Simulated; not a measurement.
{"title": "Ligand exchange on a hydrogen-ended face, on Ge(100)-(2×1), with one H on each dimer atom: TiCl₄ binds at Ge–H and loses Cl as HCl", "sort": "ligand exchange on a hydrogen-ended face", "process": "Steps of this sort occur in a precursor's half-cycle of atomic layer deposition. These molecules and this surface are one of many combinations that were calculated for comparison, and need not be a working process.", "equation": "Ge–H* + TiCl₄ → Ge–TiCl₃* + HCl", "notation": "A star marks what is bound to the surface.", "surface": "Ge(100)-(2×1), with one H on each dimer atom", "molecules": ["TiCl₄, titanium tetrachloride", "HCl, hydrogen chloride"], "series": [{"series": "on several surfaces: TiCl₄ binds at X–H and loses Cl as HCl", "what_changes": "the surface", "here": "Ge(100)-(2×1), with one H on each dimer atom"}, {"series": "on Ge(100)-(2×1), with one H on each dimer atom: MCl₄ binds at Ge–H and loses Cl as HCl", "what_changes": "the central atom M", "here": "Ti"}, {"series": "on Ge(100)-(2×1), with one H on each dimer atom: TiL₄ binds at Ge–H and loses L as HL", "what_changes": "the ligand L", "here": "Cl"}], "method": {"slab": "The slab was cut from the bulk crystal, with 7 atomic layers and an H-capped back. The lowest 2 layers and their H are held. The cell has r²SCAN+rVV10's own lattice constants. For this record DFT relaxed all but the 32 held atoms of the slab's 80 (Ge₅₆H₂₄), in a periodic cell of 11.31 by 11.31 Å at 90° (1.28 nm²) that is 27.5 Å high.", "dft": "Plane-wave PAW DFT in our DFT code, with a cutoff of 510 eV (around which the plane waves fade out), a 2×2 mesh of k-points shifted from Γ by 0.5 and 0.5 of a step, Gaussian smearing of 0.01 eV and a dipole correction. Each gas is one molecule in a box, at the same cutoff. Structures were converged on r²SCAN+rVV10's own forces, to 0.03 eV/Å unless a doubt says otherwise, by our optimiser, in which a learned potential only chooses the next point. Each energy is then a single point with a search for lower electronic states, magnetic ones included. The values in HSE06-D3(BJ), rev-vdW-DF2 and RPBE are such single points on r²SCAN+rVV10's structures, and not those methods' own minima or saddles. RPBE has no dispersion term, so can put a state that dispersion binds, as it does a large adsorbed molecule, far too high.", "search": "Paths were searched with the potential PET-MAD (PET-MAD-S 1.6, learned from r²SCAN without spin), with D3(BJ) added. From 2 choices of reacting atoms it relaxed 207 poses with the bonds half made, tried to climb from 19 of them to saddles, and drove the bonds from 20 other starts, and found 39 paths, repeats included. A second learned potential made 129 further searches for saddles and relaxed 200 poses of the adsorbed gas. 5 of the lowest paths were then tried in DFT. The record gives one that runs downhill from the gas if there is one, and otherwise the lowest, preferring those without side reactions. Each saddle has a negative curvature in DFT, and was followed down on both sides. A lower path, or another reaction altogether, may exist. Any barrier between the gas and the path's start wasn't searched for in DFT.", "clusters": "A value “on a cluster” is the slab's in HSE06-D3(BJ), plus the named method's less HSE06-D3(BJ)'s on H10Cl4Ge4Ti, which is cut from each structure around the reacting atoms, with H on its 8 cut bonds. A gas is its own cluster. Those runs are our DFT code's, all-electron and scalar-relativistic, with the functionals in x2c-TZVPPall with added diffuse functions, and with no counterpoise correction. Whatever the cluster leaves out, such as most of a molecule's binding by dispersion, stays the hybrid's. As a test of the cut, the change from r²SCAN+rVV10 to HSE06-D3(BJ) in the barrier differs by 0.01 eV between cluster and slab, or 1% of that value.", "zero_point_terms": "They are harmonic, from the vibrations of 11 atoms at and around the reacting bonds, with all the others held. Each is for r²SCAN+rVV10's own states, and needn't suit a method whose value is between others.", "warnings": "The optimiser's points go through the program's interface for dynamics, which can warn of a trajectory's energy whenever the search jumps to an unrelated structure. A real change of electronic state at a given structure shows against its single point, and is then listed as a doubt."}, "known_errors": ["This sort of step hasn't been checked against measurements. Where 17 of our saddles' energies from the gas were set against experiments, mostly for small molecules on silicon and metals, r²SCAN+rVV10 was off by 0.38 eV on average (70% of their mean size), and too low in 16. On the same structures the error was 0.30 eV (55%) in rev-vdW-DF2, 0.28 eV (51%) in RPBE.", "In 97 random steps of this kind, searched with one potential, a second search with twice the tries found a path more than 0.1 eV lower, or one with no barrier, in 16, where barriers averaged 0.9 eV. Three slower ones hadn't ended, and neither search can find a mechanism that wasn't among its routes.", "On our structures, mostly of non-metals, VASP's single points repeated 133 of r²SCAN+rVV10's barriers to 0.008 eV on average (1% of their mean size), and 159 reaction energies to 0.012 eV (1%). A finer k-mesh moved such values by under 0.01 eV on average (under 1%), and by 0.17 eV at most.", "Energies are electronic ones, extrapolated to no smearing, with no zero-point, thermal or entropy terms and no spin–orbit coupling. They hold for this slab and coverage, and the slab's size wasn't varied for this case."], "reacting_bonds": {"site_and_mechanism": "at a GeH bonded to three Ge, with that group's own hydrogen", "bonds_to_form": ["H74–Cl82", "Ti81–Ge50"], "bonds_to_break": ["Ge50–H74"], "bonds_free_to_break_or_stay": ["Ti81–Cl82"]}, "outcome": "One saddle was found on the path.", "values": [{"quantity": "barrier", "definition": "The energy of the saddle less that of the path's start.", "eV": {"r²SCAN+rVV10": 1.31, "HSE06-D3(BJ)": 1.28, "rev-vdW-DF2": 1.25, "RPBE": 1.41, "ωB97M-V on a cluster": 1.5}, "agreement": "The slab's 3 methods with dispersion span 0.06 eV, or 5% of r²SCAN+rVV10's value.", "zero_point_term_to_add_eV": {"r²SCAN+rVV10": -0.08}}, {"quantity": "saddle's energy from the gas", "definition": "The energy of the saddle less that of the reactants apart. It's negative where the saddle lies below the gas's level.", "eV": {"r²SCAN+rVV10": 0.88, "HSE06-D3(BJ)": 0.64, "rev-vdW-DF2": 0.89, "RPBE": 1.91, "ωB97M-V on a cluster": 0.91}, "agreement": "The slab's 3 methods with dispersion agree on the sign, and span 0.25 eV, or 28% of r²SCAN+rVV10's value. RPBE, without dispersion, has the same sign as r²SCAN+rVV10.", "zero_point_term_to_add_eV": {"r²SCAN+rVV10": -0.06}}, {"quantity": "reverse barrier", "definition": "The energy of the saddle less that of the path's end.", "eV": {"r²SCAN+rVV10": 0.28, "HSE06-D3(BJ)": 0.35, "rev-vdW-DF2": 0.28, "RPBE": 0.31, "ωB97M-V on a cluster": 0.56}, "agreement": "The slab's 3 methods with dispersion span 0.07 eV, or 25% of r²SCAN+rVV10's value.", "zero_point_term_to_add_eV": {"r²SCAN+rVV10": -0.08}}, {"quantity": "largest rise", "definition": "Each method's own largest rise from one state to a later one, between the reactants and the products, among the states that it calculated. In r²SCAN+rVV10 it's from the path's start to the saddle.", "eV": {"r²SCAN+rVV10": 1.31, "HSE06-D3(BJ)": 1.28, "rev-vdW-DF2": 1.25, "RPBE": 1.91, "ωB97M-V on a cluster": 1.5}, "agreement": "The slab's 3 methods with dispersion span 0.06 eV, or 5% of r²SCAN+rVV10's value.", "zero_point_term_to_add_eV": {"r²SCAN+rVV10": -0.08}}, {"quantity": "adsorption energy", "definition": "The energy of the path's start less that of the reactants apart. It's negative where the gas binds, before it reacts. Only places near the reacting sites were searched.", "eV": {"r²SCAN+rVV10": -0.43, "HSE06-D3(BJ)": -0.64, "rev-vdW-DF2": -0.35, "RPBE": 0.5, "ωB97M-V on a cluster": -0.6}, "agreement": "The slab's 3 methods with dispersion agree on the sign, and span 0.29 eV, or 67% of r²SCAN+rVV10's value. RPBE, without dispersion, has the opposite sign to r²SCAN+rVV10.", "zero_point_term_to_add_eV": {"r²SCAN+rVV10": 0.01}}, {"quantity": "reaction energy", "definition": "The energy of the products apart less that of the reactants apart. It's negative where the step releases energy. The surface after was relaxed from this path's end, and may not be in its lowest form.", "eV": {"r²SCAN+rVV10": 0.81, "HSE06-D3(BJ)": 0.49, "rev-vdW-DF2": 0.77, "RPBE": 1.22, "ωB97M-V on a cluster": 0.56}, "agreement": "The slab's 3 methods with dispersion agree on the sign, and span 0.32 eV, or 40% of r²SCAN+rVV10's value. RPBE, without dispersion, has the same sign as r²SCAN+rVV10.", "zero_point_term_to_add_eV": {"r²SCAN+rVV10": -0.04}}, {"quantity": "reaction energy before anything leaves", "definition": "The energy of the path's end less that of the reactants apart.", "eV": {"r²SCAN+rVV10": 0.6, "HSE06-D3(BJ)": 0.28, "rev-vdW-DF2": 0.62, "RPBE": 1.61, "ωB97M-V on a cluster": 0.34}, "agreement": "The slab's 3 methods with dispersion agree on the sign, and span 0.34 eV, or 57% of r²SCAN+rVV10's value. RPBE, without dispersion, has the same sign as r²SCAN+rVV10.", "zero_point_term_to_add_eV": {"r²SCAN+rVV10": 0.01}}, {"quantity": "desorption energy of what leaves", "definition": "The energy of the products apart less that of the path's end. It includes the surface's relaxation afterwards, and no barrier to it was searched for.", "eV": {"r²SCAN+rVV10": 0.21, "HSE06-D3(BJ)": 0.2, "rev-vdW-DF2": 0.15, "RPBE": -0.38, "ωB97M-V on a cluster": 0.22}, "agreement": "The slab's 3 methods with dispersion agree on the sign, and span 0.06 eV, or 29% of r²SCAN+rVV10's value. RPBE, without dispersion, has the opposite sign to r²SCAN+rVV10.", "zero_point_term_to_add_eV": {"r²SCAN+rVV10": -0.05}}], "rate_constants": {"about": "log₁₀ of rates in s⁻¹ over one saddle at one site, by harmonic transition-state theory. Each takes its method's energies, and r²SCAN+rVV10's quantum vibrations of the atoms that the zero-point terms cover, with those under 50 cm⁻¹ raised to that. The spread is that of the methods with dispersion. It isn't the whole error, since tunnelling, other paths, anharmonic motion and the other atoms' entropy are left out. None is given where a barrier is too low for the theory, or from a molecule that the method binds by under 3kT. They haven't been checked against measurements, and aren't rates of growth or etching.", "tables": [{"of": "From the gas over the saddle. It's for a free site and an ideal gas at 1 Torr, and holds while adsorbed molecules mostly desorb again. None is given where they would mostly fill the site.", "rates": [{"celsius": 100, "log10_per_second": {"r²SCAN+rVV10": -10.4, "HSE06-D3(BJ)": -7.1, "rev-vdW-DF2": -10.5, "RPBE": -24.3, "ωB97M-V on a cluster": -10.7}, "spread_in_decades": 3.6}, {"celsius": 200, "log10_per_second": {"r²SCAN+rVV10": -7.8, "HSE06-D3(BJ)": -5.2, "rev-vdW-DF2": -7.9, "RPBE": -18.8, "ωB97M-V on a cluster": -8.1}, "spread_in_decades": 2.9}, {"celsius": 300, "log10_per_second": {"r²SCAN+rVV10": -6.1, "HSE06-D3(BJ)": -3.9, "rev-vdW-DF2": -6.2, "RPBE": -15.2, "ωB97M-V on a cluster": -6.3}, "spread_in_decades": 2.4}, {"celsius": 400, "log10_per_second": {"r²SCAN+rVV10": -4.9, "HSE06-D3(BJ)": -3.0, "rev-vdW-DF2": -5.0, "RPBE": -12.6, "ωB97M-V on a cluster": -5.1}, "spread_in_decades": 2.1}]}, {"of": "From the path's start over the saddle. The molecule can desorb instead, so this doesn't rank gases by how readily they react.", "rates": [{"celsius": 100, "log10_per_second": {"r²SCAN+rVV10": -4.3, "HSE06-D3(BJ)": -3.8, "rev-vdW-DF2": -3.4, "RPBE": null, "ωB97M-V on a cluster": -6.8}, "spread_in_decades": 3.4}, {"celsius": 200, "log10_per_second": {"r²SCAN+rVV10": -0.7, "HSE06-D3(BJ)": -0.3, "rev-vdW-DF2": 0.0, "RPBE": null, "ωB97M-V on a cluster": -2.7}, "spread_in_decades": 2.7}, {"celsius": 300, "log10_per_second": {"r²SCAN+rVV10": 1.6, "HSE06-D3(BJ)": 2.0, "rev-vdW-DF2": 2.2, "RPBE": null, "ωB97M-V on a cluster": 0.0}, "spread_in_decades": 2.2}, {"celsius": 400, "log10_per_second": {"r²SCAN+rVV10": 3.3, "HSE06-D3(BJ)": 3.6, "rev-vdW-DF2": 3.8, "RPBE": null, "ωB97M-V on a cluster": 1.9}, "spread_in_decades": 1.9}]}, {"of": "Backwards from the path's end over the saddle. The molecule can desorb instead, so this doesn't rank gases by how readily they react.", "rates": [{"celsius": 100, "log10_per_second": {"r²SCAN+rVV10": 9.2, "HSE06-D3(BJ)": 8.3, "rev-vdW-DF2": 9.3, "RPBE": null, "ωB97M-V on a cluster": 5.4}, "spread_in_decades": 3.9}, {"celsius": 200, "log10_per_second": {"r²SCAN+rVV10": 9.8, "HSE06-D3(BJ)": 9.1, "rev-vdW-DF2": null, "RPBE": null, "ωB97M-V on a cluster": 6.8}}, {"celsius": 300, "log10_per_second": {"r²SCAN+rVV10": 10.2, "HSE06-D3(BJ)": 9.6, "rev-vdW-DF2": null, "RPBE": null, "ωB97M-V on a cluster": 7.8}}]}]}, "notes": ["A separate search over sites and conformers found no product of this equation alone that lies more than 0.05 eV below this path's."], "states": {"about": "All of these are r²SCAN+rVV10's, unless a key names another method. An atom's number is its place in the cell, and a bonded neighbour is any atom within about 1.3 times the sum of the covalent radii, which at a saddle can be a mere contact. Energies count from the surface before the step, with any arriving gas far away. An imaginary wavenumber is from DFT's curvature along a direction that the optimiser's model gave, so its size is a lower limit. Stiff vibrations are the harmonic ones above 1300 cm⁻¹, of the atoms around the reacting bonds alone. Bader's charges are left out where their basins were doubtful, and on a slab with covalent bonds between like atoms, where their signs can mislead. Löwdin's are on another scale, and are too positive by the electrons that their orbitals miss, as their mean shows. A slab's gap and edges are those of the whole thin slab at its k-points, surface states and underside included, so they aren't the material's own. Those points omit Γ, so they can overstate even the slab's gap, and serve only to compare states. Where a molecule has no bound empty level, its LUMO is a state of its box. The dipole is the whole cell's, and is positive where its positive end is on top.", "in_order": [{"state": "the surface before the step", "is": "a minimum", "lengths_Å": {"Ge50–H74": 1.54}, "stiff_vibrations_per_cm": [2048, 2056], "bonded_neighbours_Å": {"Ge50": "H74 1.54, Ge42 2.45, Ge47 2.45, Ge53 2.50", "H74": "Ge50 1.54"}, "loewdin_charges_e": {"Ge50": 0.1, "H74": -0.02, "mean of all atoms": 0.03}, "gap_eV": {"r²SCAN+rVV10": 1.39, "HSE06-D3(BJ)": 1.79}, "band_edges_from_the_vacuum_eV": {"r²SCAN+rVV10": {"highest_filled": -4.93, "lowest_empty": -3.54}, "HSE06-D3(BJ)": {"highest_filled": -5.11, "lowest_empty": -3.32}}, "dipole_e_Å": -0.01}, {"state": "the arriving gas", "is": "a molecule of TiCl₄", "lengths_Å": {"Ti81–Cl82": 2.17}, "bonded_neighbours_Å": {"Ti81": "Cl85 2.17, Cl83 2.17, Cl84 2.17, Cl82 2.17", "Cl82": "Ti81 2.17"}, "loewdin_charges_e": {"Ti81": 1.12, "Cl82": -0.24, "mean of all atoms": 0.03}, "homo_lumo_gap_eV": {"r²SCAN+rVV10": 4.07, "HSE06-D3(BJ)": 5.11}}, {"state": "the path's start", "is": "a minimum", "energy_eV": -0.43, "lengths_Å": {"H74–Cl82": 3.0, "Ti81–Ge50": 4.19, "Ge50–H74": 1.54, "Ti81–Cl82": 2.19}, "stiff_vibrations_per_cm": [2040, 2055], "bonded_neighbours_Å": {"Ge50": "H74 1.54, Ge42 2.45, Ge47 2.45, Ge53 2.49", "H74": "Ge50 1.54", "Ti81": "Cl83 2.17, Cl85 2.17, Cl82 2.19, Cl84 2.19", "Cl82": "Ti81 2.19"}, "loewdin_charges_e": {"Ge50": 0.11, "H74": -0.06, "Ti81": 1.11, "Cl82": -0.25, "mean of all atoms": 0.03}, "gap_eV": {"r²SCAN+rVV10": 0.46, "HSE06-D3(BJ)": 1.03}, "dipole_e_Å": -0.09}, {"state": "the saddle", "is": "a saddle", "energy_eV": 0.88, "lengths_Å": {"H74–Cl82": 1.43, "Ti81–Ge50": 2.73, "Ge50–H74": 1.99, "Ti81–Cl82": 2.6}, "angles_deg": {"Ge50–H74–Cl82": 165, "Ti81–Cl82–H74": 59, "H74–Ge50–Ti81": 54, "Cl82–Ti81–Ge50": 79}, "imaginary_wavenumber_per_cm": 227, "stiff_vibrations_per_cm": [1408, 2068], "bonded_neighbours_Å": {"Ge50": "Ge47 2.48, Ge42 2.49, Ge53 2.51, Ti81 2.73", "H74": "Cl82 1.43", "Ti81": "Cl83 2.20, Cl84 2.20, Cl85 2.21, Cl82 2.60, Ge50 2.73", "Cl82": "H74 1.43, Ti81 2.60"}, "loewdin_charges_e": {"Ge50": -0.17, "H74": 0.16, "Ti81": 1.07, "Cl82": -0.17, "mean of all atoms": 0.03}, "gap_eV": {"r²SCAN+rVV10": 0.8, "HSE06-D3(BJ)": 1.48}, "dipole_e_Å": -0.31}, {"state": "the path's end", "is": "a minimum", "energy_eV": 0.6, "lengths_Å": {"H74–Cl82": 1.31, "Ti81–Ge50": 2.57, "Ge50–H74": 3.67, "Ti81–Cl82": 2.93}, "stiff_vibrations_per_cm": [2063, 2576], "bonded_neighbours_Å": {"Ge50": "Ge42 2.46, Ge47 2.47, Ge53 2.51, Ti81 2.57", "H74": "Cl82 1.31", "Ti81": "Cl85 2.19, Cl83 2.21, Cl84 2.21, Cl82 2.93, Ge50 2.57", "Cl82": "H74 1.31, Ti81 2.93"}, "loewdin_charges_e": {"Ge50": -0.18, "H74": 0.25, "Ti81": 1.06, "Cl82": -0.11, "mean of all atoms": 0.03}, "gap_eV": {"r²SCAN+rVV10": 0.84, "HSE06-D3(BJ)": 1.54}, "dipole_e_Å": -0.24}, {"state": "the surface after the step", "is": "a minimum", "lengths_Å": {"Ti81–Ge50": 2.54}, "stiff_vibrations_per_cm": [2057], "bonded_neighbours_Å": {"Ge50": "Ge42 2.46, Ge47 2.47, Ge53 2.52, Ti81 2.54", "Ti81": "Cl83 2.18, Cl84 2.19, Cl85 2.19, Ge50 2.54"}, "loewdin_charges_e": {"Ge50": -0.19, "Ti81": 1.06, "mean of all atoms": 0.03}, "gap_eV": {"r²SCAN+rVV10": 0.9, "HSE06-D3(BJ)": 1.53}, "band_edges_from_the_vacuum_eV": {"r²SCAN+rVV10": {"highest_filled": -5.17, "lowest_empty": -4.27}, "HSE06-D3(BJ)": {"highest_filled": -5.35, "lowest_empty": -3.82}}, "dipole_e_Å": -0.18}, {"state": "the leaving gas", "is": "a molecule of HCl", "lengths_Å": {"H74–Cl82": 1.28}, "stiff_vibrations_per_cm": [2973], "bonded_neighbours_Å": {"H74": "Cl82 1.28", "Cl82": "H74 1.28"}, "loewdin_charges_e": {"H74": 0.28, "Cl82": -0.19, "mean of all atoms": 0.05}, "homo_lumo_gap_eV": {"r²SCAN+rVV10": 7.77, "HSE06-D3(BJ)": 8.29}}]}, "structures": {"about": "Positions in Å of the reacting groups and the atoms that hold them, with the vacuum along +z. The slab is periodic in its plane, so two bonded atoms may be printed a cell apart. The minima and saddles are r²SCAN+rVV10's.", "the path's start": "Ge42 7.15 6.99 14.02; Ge47 9.98 9.81 14.02; Ge50 9.05 7.92 15.25; Ge53 10.81 6.16 15.24; H74 8.72 8.25 16.72; Ti81 7.13 9.89 18.40; Cl82 5.79 8.59 17.25; Cl83 5.92 11.14 19.70; Cl84 8.39 11.20 17.18; Cl85 8.39 8.67 19.69", "the saddle": "Ge42 7.16 6.97 13.96; Ge47 9.98 9.82 14.03; Ge50 9.03 7.92 15.31; Ge53 10.79 6.14 15.26; H74 7.30 8.19 16.25; Ti81 8.69 8.91 17.83; Cl82 6.22 8.68 17.05; Cl83 8.10 7.75 19.59; Cl84 8.48 11.10 17.80; Cl85 10.87 8.66 17.94", "the path's end": "Ge42 7.17 7.00 13.99; Ge47 9.98 9.81 14.01; Ge50 9.01 7.95 15.32; Ge53 10.78 6.17 15.25; H74 5.80 7.23 16.96; Ti81 8.73 8.58 17.80; Cl82 5.89 8.53 17.08; Cl83 8.06 6.81 18.94; Cl84 8.15 10.70 18.03; Cl85 10.88 8.62 18.17"}, "run_times": ["search for the step's paths with the learned potential PET-MAD and D3(BJ) (85 atoms): 1,947 s on 16 vCPUs (AMD EPYC).", "first guesses at the step's saddles with the learned potential PET-MAD and D3(BJ) (85 atoms): 119 s on 16 vCPUs (Intel Xeon).", "searches for saddles and their ends with a learned potential, and not DFT, 3 runs (85 atoms): 15 to 29 s each on one shared H100.", "turning groups about their bonds, with no energies: 2 s on 4 vCPUs (AMD EPYC).", "relaxations with a learned potential, and not DFT, 2 runs (83 to 85 atoms): 17 to 21 s each on one shared H100.", "checks of the proposed structures with the learned potential PET-MAD and D3(BJ), 2 runs (85 atoms): 25 to 99 s each on 8 vCPUs (AMD EPYC, Intel Xeon).", "r²SCAN+rVV10 relaxation in our DFT code, with the learned potential PET-MAD choosing the steps, 9 runs (80 to 85 atoms): 43 to 198 s each on 16 vCPUs (AMD EPYC, Intel Xeon).", "r²SCAN+rVV10 single point in our DFT code, with a search for lower electronic states, 12 runs (80 to 85 atoms): 160 to 563 s each on 16 vCPUs (AMD EPYC, Intel Xeon).", "r²SCAN+rVV10 relaxation of a molecule in our DFT code, with the learned potential PET-MAD choosing the steps, 2 runs (2 to 5 atoms): 15 to 24 s each on 8 vCPUs (AMD EPYC, Intel Xeon).", "r²SCAN+rVV10 single point of a molecule in our DFT code, with a search for lower electronic states, 2 runs (2 to 5 atoms): 28 s each on 8 vCPUs (AMD EPYC, Intel Xeon).", "r²SCAN+rVV10 search for saddles and their ends in our DFT code, with the learned potential PET-MAD choosing the steps (85 atoms): 1,187 s on 16 vCPUs (AMD EPYC).", "search for the lowest product with the learned potential PET-MAD and D3(BJ) (85 atoms): 159 s on 16 vCPUs (AMD EPYC).", "rev-vdW-DF2 single point of a molecule in our DFT code, with a search for lower electronic states, 2 runs (2 to 5 atoms): 15 to 23 s each on 8 vCPUs (AMD EPYC, Intel Xeon).", "RPBE single point of a molecule in our DFT code, with a search for lower electronic states, 2 runs (2 to 5 atoms): 8 s each on 8 vCPUs (AMD EPYC, Intel Xeon).", "HSE06-D3(BJ) single point of a molecule in our DFT code, with a search for lower electronic states, 2 runs (2 to 5 atoms): 16 to 17 s each on 8 vCPUs (AMD EPYC, Intel Xeon).", "rev-vdW-DF2 single point in our DFT code, with a search for lower electronic states (80 atoms): 61 s on 16 vCPUs (AMD EPYC).", "RPBE single point in our DFT code, with a search for lower electronic states (80 atoms): 61 s on 16 vCPUs (AMD EPYC).", "HSE06-D3(BJ) single point in our DFT code, with a search for lower electronic states (80 atoms): 19 s on one H200.", "rev-vdW-DF2 single points on 4 structures in our DFT code, with a search for lower electronic states (85 atoms): 609 s on 16 vCPUs (AMD EPYC).", "RPBE single points on 4 structures in our DFT code, with a search for lower electronic states (85 atoms): 785 s on 16 vCPUs (Intel Xeon).", "HSE06-D3(BJ) single points on 4 structures in our DFT code, with a search for lower electronic states (85 atoms): 94 s on one H100.", "r²SCAN+rVV10 force constants by finite differences in our DFT code, 5 runs (80 to 85 atoms): 410 to 4,034 s each on 16 vCPUs (AMD EPYC, Intel Xeon).", "r²SCAN+rVV10 force constants by finite differences in our DFT code, 2 runs (2 to 5 atoms): 34 to 82 s each on 8 vCPUs (AMD EPYC, Intel Xeon).", "single points of a molecule or a capped cluster in HSE06-D3(BJ), ωB97M-V, r²SCAN+rVV10, in a triple-zeta basis, in our DFT code, 7 runs (2 to 19 atoms): 8 to 110 s each on 8 vCPUs (AMD EPYC, Intel Xeon)."]}